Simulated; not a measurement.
{"property": "adsorption energy", "adsorbate": "SiH(NMe2)3", "adsorbate_name": "tris(dimethylamino)silane", "adsorbate_formula": "C6H19N3Si", "surface": "bare Ta(110)", "series": ["Adsorption of the dimethylaminosilanes on bare Ta(110), changing the number of amino groups", "Adsorption of SiH(NMe2)3 on the close-packed faces of bare metals, changing the metal"], "definition": "The energy of the slab with one adsorbate, less those of the relaxed clean slab and the free adsorbate, so that a negative one means binding. It has no zero-point, thermal or spin–orbit term.", "method": "Plane-wave PAW DFT, with a dipole correction and Gaussian smearing of 0.2 eV, extrapolated to none. r²SCAN+rVV10 relaxed the slabs at a cutoff of 570 eV with a shifted 3×3 mesh. rev-vdW-DF2 and vdW-DF2 each relaxed the lowest structure and its references again, with no search of its own (so a looser form may be lower in it) and with the slab scaled to its own lattice, at 510 eV (570 for vdW-DF2). The free adsorbate is in a box, at Γ with 0.01 eV of smearing, relaxed from a conformer that the learned potential OrbMol chose. The DFT code's cutoffs are the middle of a smooth edge, and its single points have its search for lower electronic states. The slab's runs have no spin.", "slab": "The slab was cut from the bulk crystal, with 4 atomic layers. The lowest 2 are held at the bulk's places. Its cell has 64 Ta, and one adsorbate on one side, which is 0.81 per nm².", "search": "The learned potential PET-MAD with D3 and another learned potential proposed poses from 240 starts and 48 further moves. DFT took a few steps in 17 trials, and went on to relax 7. The search was for the whole molecule, and didn't look for its reactions, whose products may lie much lower. Whichever whole structure was lowest was relaxed further, with a tolerance of 0.005 eV/Å, and 1 that then reacted was dropped, with any similar ones. Starts were put in contact, so a barrier may lie between the gas and a structure here.", "known_errors": "Against 16 measured energies of NH₃ and small organic molecules on Cu, Ag, Au and Pt, r²SCAN+rVV10 failed our check. It missed them by 0.22 eV on average (31% of their mean), always binding too strongly, and changes between like cases by 0.22 eV (42%). The other methods' errors in the energies were 11% in rev-vdW-DF2, 34% in vdW-DF2 and 55% in RPBE (4 cases). None of those adsorbates had Si. Against the RPA on its own structures, on Cu, Ru, Mo and TiN, r²SCAN+rVV10 bound molecules more strongly by 0.42 eV on average (44%, in 38 cases), and atoms and radicals by 0.45 eV (12%, in 17). rev-vdW-DF2 did so by 21% and 13%. In 70 random cases, two searches that were at least as thorough as this one differed by over 0.05 eV in five (by up to 1.2 eV, or about 50%), and in a sixth only one of them found a minimum with the molecule whole. So a lower structure is missed in a few per cent or more. In 25 cases, 1.3 to 2 times the area moved the energy by 0.02 eV on average (1%), and 0.19 at most. On ten metallic faces two more held layers moved CO's and O's energies by 0.06 eV on average (2%), and by 0.13 at most.", "adsorption_energy_eV": {"r²SCAN+rVV10": -1.66, "rev-vdW-DF2": -1.28, "vdW-DF2": -0.54}, "agreement": "The 3 functionals agree on the sign. They span 1.12 eV, or 67% of r²SCAN+rVV10's value.", "lower_product_from_another_start": {"about": "So in r²SCAN+rVV10 the whole adsorbate is at best metastable. The barrier to this wasn't calculated and may be high, and other products may lie lower.", "binding": "It is split into C4H13N2Si (bonded to the surface's Ta), C2H4N (bonded to the surface's Ta) and 2 × H (bonded to the surface's Ta). Within the adsorbate 1 Si–N and 2 C–H bonds opened.", "energy_from_the_same_zero_eV": {"r²SCAN+rVV10": -6.43, "rev-vdW-DF2": -5.48, "vdW-DF2": -3.73}}, "in_r²SCAN+rVV10": {"geometry": {"about": "A bond here is a distance within 0.4 Å of the sum of two covalent radii, or 0.3 Å with H.", "binding": "2 of its N are each bonded to 1 Ta of the surface.", "bonds_to_the_surface": {"adsorbate N (which had bonds to 2 C and 1 Si) to surface Ta": {"ang": [2.36, 2.38], "bond_index_ICOBI": [0.37, 0.35]}}, "height_of_its_lowest_N_over_the_outermost_Ta_ang": 2.62, "its_most_changed_bonds_free_and_adsorbed_ang": {"Si–N": [[1.718, 1.812], [1.716, 1.799], [1.713, 1.696]], "C–N": [[1.446, 1.497], [1.445, 1.495], [1.449, 1.498], [1.447, 1.494]]}, "largest_move_in_the_slab_but_for_H_ang": {"Ta": 0.33}, "shortest_distance_to_its_periodic_images_ang": 4.29}, "parts_of_the_energy_eV": {"straining_the_slab": 0.59, "straining_the_adsorbate": 1.07, "between_its_periodic_images_without_the_slab": -0.01, "joining_the_two_in_those_shapes": -3.31}, "rVV10's_term_within_the_whole_eV": -0.89, "bader_charges_e": {"net_on_the_adsorbate's_atoms": -0.24, "at_its_closest_bonds_before_and_after": {"adsorbate N (which had bonds to 2 C and 1 Si)": [-1.53, -1.5], "surface Ta": [-0.13, 0.21]}}, "dipole_of_the_free_adsorbate_debye": 0.69, "work_function_clean_and_covered_eV": [4.98, 3.18], "d_band_centre_of_the_clean_site_from_the_fermi_level_eV": {"Ta": 1.24}, "other_relaxed_structures": [{"binding": "2 of its N are each bonded to 1 Ta of the surface.", "closest_bonds": ["adsorbate N (which had bonds to 2 C and 1 Si) to surface Ta, 2.35 Å", "adsorbate N (which had bonds to 2 C and 1 Si) to surface Ta, 2.38 Å"], "energy_from_the_same_zero_eV": -1.63}], "structure": {"about": "In Å, from the slab's nearest atom, with z along the outward normal.", "cell_ang": [[11.41, 0.0, 0.0], [-3.803, 10.757, 0.0], [0.0, 0.0, 28.0]], "adsorbate": ["Si 1.49 0.28 3.14", "H 1.43 -0.49 4.41", "C 1.00 2.25 4.95", "N 1.60 1.89 3.67", "C 2.04 3.05 2.94", "H 1.72 2.84 5.54", "H 0.75 1.36 5.53", "H 0.10 2.85 4.82", "H 2.62 2.76 2.05", "H 2.71 3.66 3.56", "H 1.21 3.68 2.61", "C -1.11 0.67 2.93", "N -0.06 -0.22 2.35", "C -0.43 -1.60 2.79", "H -0.93 1.71 2.65", "H -1.13 0.58 4.03", "H -2.09 0.36 2.54", "H -0.41 -1.68 3.88", "H 0.25 -2.35 2.37", "H -1.43 -1.83 2.43", "C 4.15 0.36 2.94", "N 2.97 -0.33 2.32", "C 3.14 -1.77 2.66", "H 4.17 1.41 2.68", "H 5.06 -0.11 2.54", "H 4.13 0.24 4.03", "H 3.21 -1.91 3.75", "H 2.32 -2.37 2.27", "H 4.08 -2.13 2.21"], "nearest_atoms_of_the_slab": ["Ta 0.00 0.00 0.00", "Ta 2.85 -0.03 -0.04", "Ta 1.91 2.61 -0.34", "Ta 3.83 -2.76 -0.33", "Ta 0.90 -2.69 -0.41", "Ta 5.71 -0.02 -0.35", "Ta -1.95 -2.72 -0.36", "Ta -2.87 -0.02 -0.36", "Ta -0.98 2.67 -0.36", "Ta 4.75 2.66 -0.36", "Ta 0.93 5.35 -0.34", "Ta 6.66 -2.73 -0.31", "Ta 3.80 5.34 -0.35"]}}, "as_the_other_functionals_relaxed_it": {"rev-vdW-DF2": {"lattice_longer_by_percent": 0.2, "bond_from_its_N_to_Ta_ang": 2.37}, "vdW-DF2": {"lattice_longer_by_percent": 2.7, "bond_from_its_N_to_Ta_ang": 2.57}}, "orbital_levels_from_the_vacuum_eV": {"about": "An empty level within 1.2 eV of the vacuum is left out.", "r²SCAN+rVV10": {"free_adsorbate": {"highest_filled": -4.91}}}, "runs_below": "They are those on the slab with its adsorbate, and any that ran out of memory. The references' had like inputs, and are left out with their warnings. The first steps were stopped after six on purpose, which the DFT code can call a failure.", "run_times": ["relaxations with a learned potential, and not DFT (93 atoms): 32 s on one shared H100.", "search for poses with the learned potential PET-MAD-S 1.6.0 and D3 (93 atoms): 987 s on 16 vCPUs (Intel Xeon).", "run in the DFT code that needed more memory, 22 runs: 139 to 841 s each on 8 vCPUs (AMD EPYC, Intel Xeon).", "r²SCAN+rVV10 first steps from several poses in the DFT code, 5 runs (93 atoms): 1,399 to 4,178 s each on 16 vCPUs (AMD EPYC, Intel Xeon).", "r²SCAN+rVV10 relaxation, 9 runs (93 atoms): 693 to 4,019 s each on 16 vCPUs (AMD EPYC, Intel Xeon).", "r²SCAN+rVV10 single point, 6 runs (93 atoms): 471 to 1,283 s each on 16 vCPUs (AMD EPYC, Intel Xeon).", "rev-vdW-DF2 relaxation, 2 runs (93 atoms): 817 to 893 s each on 16 vCPUs (AMD EPYC, Intel Xeon).", "rev-vdW-DF2 single point, 2 runs (93 atoms): 204 to 390 s each on 16 vCPUs (Intel Xeon).", "vdW-DF2 relaxation, 2 runs (93 atoms): 446 to 1,236 s each on 16 vCPUs (AMD EPYC).", "vdW-DF2 single point, 2 runs (93 atoms): 142 to 172 s each on 16 vCPUs (AMD EPYC)."]}